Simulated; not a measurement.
{"formula": "C6H16Cl2GeP2", "space_group": "C2/c", "property": "electric field gradients and quadrupole couplings", "method": {"name": "r²SCAN+rVV10", "program": "dft", "known_error": "In our tests on 74 crystals, 83 quadrupole couplings of various elements lay typically 10% from the measured ones, and within 25% four times in five, though small ones can be far off."}, "notes": ["The gradients are for atoms at rest. Vzz is the tensor's principal value of largest size. A coupling is the size of eQVzz/h, for the isotope's tabulated quadrupole moment Q (Stone, IAEA, INDC(NDS)-0833, 2021). A site's number counts its element's sites in the structure's order.", "Our tests had no ²H. Where water or a CH₃, NH₃ or NH₄ group turns, a measured coupling is an average, and can be far smaller.", "The remaining notes are on the crystal's structure and ground state.", "In a crystal of molecules, the gap in r²SCAN+rVV10 was typically 35 to 45% narrower than by G₀W₀ in our tests."], "caution": "Some of these results are doubtful; see the notes after them.", "structure": {"cell": {"a": 9.556, "b": 10.5, "c": 12.06, "beta": 111.23}, "sites": [["Ge", "4e", 0, 0.0139, 0.25], ["C", "8f", 0.0249, 0.2211, 0.0187], ["C", "8f", 0.0789, 0.3357, 0.2478], ["C", "8f", 0.1926, 0.3223, 0.7947], ["P", "8f", 0.109, 0.1902, 0.1759], ["H", "8f", 0.0402, 0.1381, 0.9699], ["H", "8f", 0.0818, 0.3039, 0.9994], ["H", "8f", 0.0941, 0.2418, 0.5055], ["H", "8f", 0.096, 0.4166, 0.1968], ["H", "8f", 0.1328, 0.344, 0.7011], ["H", "8f", 0.1644, 0.3403, 0.3375], ["H", "8f", 0.1536, 0.2318, 0.8179], ["H", "8f", 0.1755, 0.398, 0.8506], ["Cl", "8f", 0.2391, 0.0366, 0.4391]], "relaxed_in": "r²SCAN+rVV10", "starting_structure": "a measured one from the Crystallography Open Database"}, "values": {"sites": {"Ge": {"Vzz_1e21_V_per_m2": 16.1, "asymmetry": 0.95, "isotope": "73Ge", "quadrupole_coupling_size_MHz": 76.4, "highest_NQR_line_MHz": 11.8}, "C1": {"Vzz_1e21_V_per_m2": 1.22, "asymmetry": 0.23}, "C2": {"Vzz_1e21_V_per_m2": -1.06, "asymmetry": 0.91}, "C3": {"Vzz_1e21_V_per_m2": 1.16, "asymmetry": 0.21}, "P": {"Vzz_1e21_V_per_m2": -3.81, "asymmetry": 0.17}, "H1": {"Vzz_1e21_V_per_m2": 2.77, "asymmetry": 0.02, "isotope": "2H", "quadrupole_coupling_size_MHz": 0.191, "highest_NQR_line_MHz": 0.144}, "H2": {"Vzz_1e21_V_per_m2": 2.72, "asymmetry": 0.02, "isotope": "2H", "quadrupole_coupling_size_MHz": 0.188, "highest_NQR_line_MHz": 0.142}, "H3": {"Vzz_1e21_V_per_m2": 2.79, "asymmetry": 0.04, "isotope": "2H", "quadrupole_coupling_size_MHz": 0.193, "highest_NQR_line_MHz": 0.147}, "H4": {"Vzz_1e21_V_per_m2": 2.66, "asymmetry": 0.02, "isotope": "2H", "quadrupole_coupling_size_MHz": 0.184, "highest_NQR_line_MHz": 0.139}, "H5": {"Vzz_1e21_V_per_m2": 2.8, "asymmetry": 0.01, "isotope": "2H", "quadrupole_coupling_size_MHz": 0.193, "highest_NQR_line_MHz": 0.146}, "H6": {"Vzz_1e21_V_per_m2": 2.65, "asymmetry": 0.03, "isotope": "2H", "quadrupole_coupling_size_MHz": 0.183, "highest_NQR_line_MHz": 0.139}, "H7": {"Vzz_1e21_V_per_m2": 2.74, "asymmetry": 0.01, "isotope": "2H", "quadrupole_coupling_size_MHz": 0.189, "highest_NQR_line_MHz": 0.142}, "H8": {"Vzz_1e21_V_per_m2": 2.72, "asymmetry": 0.01, "isotope": "2H", "quadrupole_coupling_size_MHz": 0.188, "highest_NQR_line_MHz": 0.142}, "Cl": {"Vzz_1e21_V_per_m2": 9.46, "asymmetry": 0.02, "Vzz_axis": "towards a neighbouring Ge", "isotope": "35Cl", "quadrupole_coupling_size_MHz": 18.7, "highest_NQR_line_MHz": 9.34}}}, "ground_state": {"method": "r²SCAN+rVV10", "program": "dft", "energy_above_hull_meV_per_atom": 22, "magnetic_order": "none"}, "notes_on_the_results": {"notes": ["Among the atoms of Cl, Vzz lies along 2 different directions.", "By Löwdin's projections, Cl's p orbital along the axis of Vzz holds 1.73 electrons, and the two across it 1.93 each on average. These counts move charge from anions to cations, so they compare only between sites with like neighbours, and to about 0.03 electron. In our tests an imbalance of under 0.2 electron followed the gradient poorly.", "Where the asymmetry is near 1, Vzz's sign and axis say little."]}, "run_times": {"this_property": ["r²SCAN+rVV10 single point with electric field gradients (54 atoms, 72 k-points): 17 s on 16 vCPUs (AMD EPYC).", "r²SCAN+rVV10 single point (54 atoms, 72 k-points): 18 s on 16 vCPUs (AMD EPYC).", "Together these used 9.3 vCPU-minutes."]}}